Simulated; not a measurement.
{"formula": "La2ZnCoO6", "space_group": "R-3", "property": "band gap", "method": {"name": "HSE06, without phonons or spin–orbit coupling", "program": "dft", "known_error": "In our tests on 44 magnetic insulators of 3d metals, HSE06 missed the measured gap, mostly an edge of absorption, by 0.7 eV on average, and was usually too wide."}, "notes": ["Whether the gap is direct is judged in the zone of the magnetic cell, which is twice as large as the crystal's primitive cell and folds its bands.", "The remaining notes are on the crystal's structure and ground state.", "r²SCAN+U can choose the wrong magnetic order, or give one to a crystal that really has none."], "caution": "The crystal's structure or ground state is in some doubt; see the notes after the results.", "values": {"band_gap_eV": 2.48, "gap_type": "direct", "least_direct_gap_eV": 2.48, "sizes_of_the_largest_moments_within_atomic_spheres_μB": {"Co": 1.05}}, "structure": {"cell": {"a": 5.52, "c": 13.184}, "sites": [["La", "6c", 0, 0, 0.2507], ["Zn", "3a", 0, 0, 0], ["Co", "3b", 0, 0, 0.5], ["O", "18f", 0.0161, 0.449, 0.2478]], "relaxed_in": "r²SCAN+U (U = 2.3 eV on Co)", "starting_structure": "a calculated one from the Open Quantum Materials Database"}, "ground_state": {"method": "r²SCAN+U", "program": "dft", "energy_above_hull_meV_per_atom": 0, "band_gap_eV": 1.58, "magnetic_order": "antiferromagnetic"}, "notes_on_the_results": {"notes": ["The remaining notes are on the crystal's structure and ground state.", "The crystal's relaxation moved far from the starting structure.", "The crystal's relaxation began in space group P-1 with 10 atoms in the primitive cell, and ended within 0.03 Å of the higher symmetry of space group R-3."]}, "run_times": {"this_property": ["HSE06 single point with band energies (20 atoms, 32 k-points, bands at 3 k-points, spin-polarised): 88 s on 16 vCPUs (AMD EPYC)."]}}